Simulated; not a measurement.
{"formula": "Rb3Pr2HoTe6", "space_group": "C2/m", "property": "effective masses", "method": {"name": "r²SCAN+rVV10 without spin–orbit coupling or phonons, as the bare bands' conductivity masses, averaged over each edge's carriers at 300 K", "program": "Our DFT code and BoltzTraP2 26.3.1", "known_error": "We have no test with 4f electrons in the core, and in our tests against HSE06 with spin–orbit coupling, r²SCAN's mean masses were 8% off for the electrons of 12 semiconductors and 13% off for the holes of nine, which were mostly too light."}, "notes": ["A carrier's mass is the harmonic mean over directions.", "The distance to the next band is the least at one k-point, among the states within 0.1 eV of the edge.", "Spin–orbit coupling on its heavy atoms can change the masses markedly.", "Real 4f levels, which are left out, can lie within the gap, and then take the place of a band edge.", "Coordinates of k are in the reciprocal axes of the conventional cell.", "The remaining notes are on the crystal's structure and ground state.", "Pr and Ho are calculated as trivalent, with their 4f electrons held in the core, so those moments and levels are left out. Their PAW files are pslibrary's, regenerated with an added f projector that was set by agreement with VASP.", "The ground state leaves out spin–orbit coupling, which may narrow its gap.", "The gap in r²SCAN+rVV10 is typically 20 to 30% too narrow, by our tests."], "structure": {"cell": {"a": 7.935, "b": 13.746, "c": 8.851, "beta": 107.41}, "sites": [["Rb", "2a", 0, 0, 0], ["Rb", "4g", 0, 0.3299, 0], ["Pr", "4h", 0, 0.1662, 0.5], ["Ho", "2d", 0, 0.5, 0.5], ["Te", "4i", 0.2466, 0, 0.7075], ["Te", "8j", 0.23, 0.3385, 0.706]], "relaxed_in": "r²SCAN+rVV10", "starting_structure": "a calculated one from the Alexandria database"}, "values": {"electron_mass_mₑ": 0.5, "electron_masses_by_direction_mₑ": {"along b": 0.44, "along a": 0.44, "normal to the ab plane": 0.73}, "electron_density_of_states_mass_mₑ": 1.3, "effective_density_of_conduction_states_at_300_K_per_cm3": 3.9e+19, "conduction_bottom_at": "zone-boundary point k = (0, 1, 0)", "distance_to_the_next_conduction_band_eV": 0.18, "hole_mass_mₑ": 0.55, "hole_masses_by_direction_mₑ": {"along a": 0.4, "along b": 0.4, "normal to the ab plane": 2.4}, "hole_density_of_states_mass_mₑ": 1.0, "effective_density_of_valence_states_at_300_K_per_cm3": 2.7e+19, "valence_top_at": "Γ", "distance_to_the_next_valence_band_eV": 0.0}, "ground_state": {"method": "r²SCAN+rVV10", "program": "our DFT code", "energy_above_hull_meV_per_atom": 4, "magnetic_order_without_4f_moments": "none"}, "notes_on_the_results": {"notes": ["Two bands meet at the valence top, to within 5 meV."]}, "run_times": {"this_property": ["Our DFT code, r²SCAN+rVV10 single point with band energies, 6 runs (12 atoms, 3×3×3 k-mesh): from 10 s (bands at 259 k-points) to 30 s (bands at 320 k-points) on 16 vCPUs, summing to 1.8 min.", "BoltzTraP2, band interpolation and Boltzmann transport (12 atoms, 6 bands, 773 irreducible k-points): 24 s on 4 vCPUs (AMD EPYC).", "Together these used 31 vCPU-minutes."]}}